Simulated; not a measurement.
{"formula": "Tl2CuCl2F2", "space_group": "Cmce", "property": "band gap", "method": {"name": "HSE06, without phonons or spin–orbit coupling, but for the values that name the coupling", "program": "dft", "known_error": "In our tests on 44 magnetic insulators of 3d metals, HSE06 missed the measured gap, mostly an edge of absorption, by 0.7 eV on average, and was usually too wide."}, "notes": ["Whether the gap is direct is judged in the zone of the magnetic cell, which is twice as large as the crystal's primitive cell and folds its bands.", "Excitations within a partly filled d shell can absorb light far below this gap.", "That is with the moments along c, and is only an estimate, since a magnet's band edges may be other states in the two methods.", "The remaining notes are on the crystal's structure and ground state.", "r²SCAN binds monovalent Cu in halides too weakly against divalent Cu and the metal, by 0.3 to 0.5 eV for each Cu atom in our tests against measurement. So it makes the real CuCl, CuBr and CuI unstable, and halides with less Cu too stable.", "r²SCAN+rVV10 can choose the wrong magnetic order, or give one to a crystal that really has none."], "structure": {"cell": {"a": 14.744, "b": 6.333, "c": 6.333}, "sites": [["Tl", "8d", 0.3755, 0, 0], ["Cu", "4a", 0, 0, 0], ["Cl", "8d", 0.1566, 0, 0], ["F", "8f", 0, 0.2113, 0.2113]], "relaxed_in": "r²SCAN+rVV10", "starting_structure": "a calculated one, made by putting other elements into a structure from the Materials Project or the Crystallography Open Database and relaxing it with the learned potential PET-OMat"}, "values": {"band_gap_eV": 2.58, "gap_type": "indirect", "least_direct_gap_eV": 2.62, "band_gap_with_spin_orbit_eV": 2.57, "sizes_of_the_largest_moments_within_atomic_spheres_μB": {"Cu": 0.74}}, "ground_state": {"method": "r²SCAN+rVV10", "program": "dft", "energy_above_hull_meV_per_atom": 4, "band_gap_eV": 1.15, "band_gap_with_spin_orbit_eV": 1.14, "magnetic_order": "antiferromagnetic"}, "notes_on_the_results": {"notes": ["The gap with spin–orbit coupling is HSE06's, less the 0.01 eV that the coupling takes from the gap in r²SCAN+rVV10 on this structure."]}, "run_times": {"this_property": ["HSE06 single point with band energies (28 atoms, 18 k-points, bands at 8 k-points, spin-polarised): 56 s on 32 vCPUs (Intel Xeon)."]}}